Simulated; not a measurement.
{"step": "Al(acac)* → Al* + acac*", "abbreviations": {"acac": "acetylacetonate, C5H7O2"}, "face": "NiAl(110)", "about": "Part of a network of reactions for the thermal atomic layer deposition of NiAl on itself. The slab was cut from the crystal at rev-vdW-DF2's lattice (a = 2.881 Å), and is 6.2 Å thick, with its lowest 50% of atoms held and Al and Ni outermost. In rev-vdW-DF2 it had the lowest surface energy of 8 endings of 5 low-index faces that aren't polar, each in its smallest cell, at chemical potentials midway between those of the film's equilibria with its two neighbouring solids. In rev-vdW-DF2's tests of this slab with Cl, CO and an adatom, a finer k-mesh than the energies' moved an energy of adsorption by up to 0.02 eV (1.2%), a wider cell (where the site was the same) by 0.01 eV (1.1%), and more held layers by 0.04 eV (2.9%), where the percentages are of those energies' mean size.", "method": "Plane-wave PAW DFT in our DFT code. rev-vdW-DF2 made the structures and vibrations, from starts that learned potentials proposed, and r²SCAN+rVV10, optB88-vdW and RPBE are single points on those structures. optB88-vdW is close kin to rev-vdW-DF2, so their agreement shows little, and RPBE has no dispersion, so it binds large fragments too weakly. A star marks what is adsorbed. Each fragment is alone in its cell on a clean face, where a film that grows is crowded and rough. Energies are electronic, with no zero-point energy unless they say so. The slab is Al32Ni32, with its lowest 32 atoms held, in a cell of 0.94 nm² by 25 Å, with a dipole correction. Its k-mesh is 2×2 shifted for structures and 3×3 for energies, which are extrapolated from a Gaussian smearing of 0.2 eV. Each energy had a search for lower electronic states. rev-vdW-DF2's also tested for a magnet, and the other methods have spin only where it found one. Wavenumbers are with the slab held still, so by the reduced mass the stretch of a bond to one of its atoms is too low, by up to about half where that atom is much the lighter. Reactants and products are each at their lowest found, and apart, from runs that aren't among those timed here. Atoms count as bonded within 1.22 times the sum of their covalent radii plus 0.1 Å, and hollows of different stacking aren't told apart.", "search": "The learned potential PET-MAD began 32 scans, and refined the lowest, which it also tried at 24 other places. Another learned potential climbed from 32 copies of the lowest tops. DFT tried 4 of the lowest paths, and a lower one may exist. Moves between sites and conformers are taken to be faster than the step. One calculator jumped between all these structures, which is the likely cause of any warning on its trajectory's energy.", "known_errors": ["Against 15 barriers of small molecules on Ru, Rh, Ir and NiAl, derived from measurements (three are those of functionals that match molecular beams, one of them RPBE), the mean absolute error was 0.41 eV (46% of the mean size) in rev-vdW-DF2, 0.50 (55%) in r²SCAN+rVV10, 0.35 (39%) in optB88-vdW and 0.16 (18%) in RPBE. On average rev-vdW-DF2 put the 7 from the gas 0.56 eV (77%) too low, the 5 splittings on the surface 0.29 eV (31%) too low and the 3 recombinations 0.28 eV (22%) too high. In rev-vdW-DF2, 29 differences between them of over 0.2 eV (0.87 on average) were 58% off, and 86% had the right sign. So rev-vdW-DF2 missed our pass mark (0.2 eV and 25%, with differences under 50% off and 85% right in sign). RPBE met it. Trends between faces are barely tested. No measured case had a halogen, a precursor or a large ligand, or was on Mo or a silicide.", "In all 26 whole reactions that were checked against tabulated enthalpies (of metal halides, carbonyls and RuO₄), all four methods put the way from the gaseous precursor to the film too far uphill, by a mean 1.6 to 1.9 eV a molecule (47% to 57% of the mean size). Their spread doesn't show this error, and how it's shared among the steps is unknown.", "A random 162 steps were searched again on PET-MAD alone, about three times as hard and from another seed. In rev-vdW-DF2 its top was over 0.1 eV lower (about 14% of a typical barrier) in 24, and that much higher in 11. Only 10 of the lower ones were converged saddles that lead to the products, and those were at most 0.5 eV lower.", "As a test of the program alone, VASP made r²SCAN+rVV10 single points on the same structures for 1099 steps of smaller fragments without spin. Its barriers differed from our DFT code's by a mean 0.004 eV (0.6% of their mean size), and by at most 0.03."], "outcome": "The top is a saddle that was converged on DFT's forces, with a negative curvature along its mode. DFT relaxations from its two sides gave the structures before and after it. Those could stop at 0.05 eV/Å, so either may be a shelf and no true minimum.", "top_above_the_reactants_eV": {"rev-vdW-DF2": 1.69, "r²SCAN+rVV10": 2.07, "optB88-vdW": 1.59, "RPBE": 2.16, "range": "0.57 eV, 30% of their mean size (0.48 eV without RPBE)"}, "reaction_energy_eV": {"rev-vdW-DF2": 1.5, "r²SCAN+rVV10": 1.76, "optB88-vdW": 1.43, "RPBE": 1.85, "range": "0.42 eV, 26% of their mean size (0.33 eV without RPBE)", "signs": "agree"}, "rates": {"about": "By transition-state theory, at kT/h over the highest in free energy of the top and the two sides, with no tunnelling, diffusion or count of equivalent paths. Where two fragments meet, a constant is per site, and is to be multiplied by both coverages. The adsorbate's atoms vibrate harmonically on a rigid slab, with imaginary modes and those under 50 cm⁻¹ raised to that, which understates the entropy of what is loosely bound.", "°C": [200, 300, 400], "forward": {"rev-vdW-DF2_zero_point_change_to_the_top_eV": -0.06, "rev-vdW-DF2_prefactor_over_the_top_at_300_°C_per_s": "7.7e+12", "log10_rate_constant_per_s": {"rev-vdW-DF2": [-4.6, -1.5, 0.7], "r²SCAN+rVV10": [-8.7, -4.9, -2.2], "optB88-vdW": [-3.5, -0.6, 1.4], "RPBE": [-9.6, -5.6, -2.8], "range": [6.1, 5.0, 4.2], "range_without_RPBE": [5.2, 4.3, 3.6]}}, "backward": {"rev-vdW-DF2_zero_point_change_to_the_top_eV": -0.02, "rev-vdW-DF2_prefactor_over_the_top_at_300_°C_per_s": "3.6e+12", "log10_rate_constant_per_s": {"rev-vdW-DF2": [10.8, 11.1, 11.3], "r²SCAN+rVV10": [9.4, 10.0, 10.4], "optB88-vdW": [11.0, 11.3, 11.5], "RPBE": [9.4, 10.0, 10.4], "range": [1.6, 1.3, 1.1], "range_without_RPBE": [1.6, 1.3, 1.1]}}}, "in_rev-vdW-DF2": {"apart": {"Al(acac)*": "Al to 2 Al and 2 Ni", "Al*": "Al to 2 Al and 2 Ni", "acac*": "O to 1 Al (×2)"}, "along_the_path": {"before": {"eV_against_the_top_on_the_structures_mesh": -1.59, "parting_Al1–O15_Å": 1.83, "bonded": "Al to 2 Al and 2 Ni"}, "top": {"eV_against_the_top_on_the_structures_mesh": 0.0, "parting_Al1–O15_Å": 2.63, "bonded": "Al to 1 Al and 1 Ni; O to 1 Al (×2)"}, "after": {"eV_against_the_top_on_the_structures_mesh": -0.18, "parting_Al1–O15_Å": 3.57, "bonded": "Al to 2 Al and 2 Ni; O to 1 Al (×2)"}}, "at_the_top": {"bonds_to_the_slab_Å": {"Al1–Ni(s)": [2.31], "Al1–Al(s)": [3.04], "O7–Al(s)": [1.84], "O15–Al(s)": [1.9]}, "own_bonds_Å": {"C2–C6": 1.5, "C6–O7": 1.29, "C6–C8": 1.41, "C8–C10": 1.4, "C10–C11": 1.49, "C10–O15": 1.3}, "bader_charge_e": -0.36, "bader_charges_e": {"Al1": 0.69, "C2": -0.0, "C6": 0.77, "O7": -1.34, "C8": -0.03, "C10": 0.71, "C11": 0.0, "O15": -1.35}, "work_function_eV": {"clean": 4.89, "with_it": 3.8}, "d_band_centre_of_the_bonded_atoms_when_clean_eV": -1.53, "largest_move_of_a_slab_atom_Å": 0.25, "wavenumbers_cm-1": "85i 36 49 60 73 90 106 134 169 178 200 227 237 284 360 423 489 524 612 635 795 923 937 992 1006 1012 1015 1184 1250 1331 1337 1347 1400 1406 1420 1426 1493 1526 2874 2901 2949 2983 3045 3047 3105", "structure_Å": "Al1 0.00 0.00 2.05; C2 -6.10 -2.76 3.54; H3 -6.52 -2.27 4.43; H4 -6.86 -2.78 2.73; H5 -5.85 -3.81 3.75; C6 -4.90 -2.05 2.99; O7 -4.29 -2.63 2.02; C8 -4.50 -0.81 3.52; H9 -5.09 -0.43 4.35; C10 -3.42 -0.03 3.11; C11 -3.12 1.27 3.79; H12 -3.25 2.08 3.05; H13 -2.06 1.29 4.09; H14 -3.76 1.45 4.66; O15 -2.61 -0.33 2.14; Al(s) -1.09 1.88 -0.06; Ni(s) -0.21 -0.53 -0.19; Al(s) -4.38 -2.88 0.20; Al(s) -2.72 -0.48 0.25"}}, "run_times": ["a search for a fragment's poses with the learned potential PET-MAD (79 atoms): 745 s on 16 vCPUs (AMD EPYC).", "a search for a step's saddles with the learned potential PET-MAD (79 atoms): 3,064 s on 16 vCPUs (AMD EPYC).", "rev-vdW-DF2 search for a saddle and its ends in our DFT code, with the learned potential PET-MAD choosing the steps, 2 runs (79 atoms): 863 to 1,079 s each on 16 vCPUs (AMD EPYC).", "rev-vdW-DF2 relaxation of a slab in our DFT code (64 atoms): 23 s on 16 vCPUs (AMD EPYC).", "rev-vdW-DF2 single point on a slab in our DFT code, with a search for lower electronic states, 3 runs (64 to 79 atoms): 12 to 256 s each on 16 vCPUs (AMD EPYC).", "r²SCAN+rVV10 single point on a slab in our DFT code, with a search for lower electronic states, 2 runs (64 to 79 atoms): 68 to 135 s each on 16 vCPUs (AMD EPYC).", "optB88-vdW single point on a slab in our DFT code, with a search for lower electronic states, 2 runs (64 to 79 atoms): 25 to 52 s each on 16 vCPUs (AMD EPYC).", "RPBE single point on a slab in our DFT code, with a search for lower electronic states, 2 runs (64 to 79 atoms): 17 to 39 s each on 16 vCPUs (AMD EPYC).", "searches for saddles and their ends with a learned potential, and not DFT (79 atoms): 15 s on one shared H100.", "rev-vdW-DF2 force constants of an adsorbate by finite differences in our DFT code, 3 runs (79 atoms): 378 to 423 s each on 16 vCPUs (AMD EPYC)."]}